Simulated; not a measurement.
{"formula": "Sr2AuSn", "space_group": "P4/mmm", "property": "optical response and colour of a metal", "method": {"name": "r²SCAN", "program": "dft", "known_error": "In our tests on 21 metals, its reflectance near 633 nm missed the measured one by 4 percentage points in the median, but by 19 to 28 in copper, TiN and AuAl₂, and in an earlier test by 38 in VN."}, "notes": ["The spectrum is that of independent particles, without local fields or spin–orbit coupling. The free electrons' damping isn't calculated, but taken as 0.1 eV. The transitions between bands are smeared by 0.1 eV, and their lifetimes, which would smooth peaks and dips, are left out.", "A reflectance is a flat surface's at normal incidence, and the colour is that of its mirror reflection in daylight. They and ε are means over polarisations. The film is free-standing and has that mean ε, and the sunlight is AM1.5G. The sphere is far smaller than the wavelength, and a value for a range is a mean over photon energy.", "r²SCAN puts the filled d bands of Au too high, so any transitions from them begin too low, in a true metal by some tenths of an eV.", "The lowest plasmon is taken as the first energy at which ε₁ rises through zero with an ε₂ under 2, or under 5 if that zero is sharp. The strongest peak of energy loss can lie far higher."], "values": {"unscreened_plasma_energy_of_free_electrons_eV": 3.93, "least_unscreened_plasma_energy_over_polarisations_eV": 2.97, "polarisation_of_plasmon_and_onset": "along c", "lowest_plasmon_eV": 2.26, "interband_onset_eV": null, "width_of_clear_window_above_plasmon_eV": 0.0, "reflectance_percent": {"450 nm": 41, "550 nm": 45, "633 nm": 60, "650 nm": 61}, "permittivity_at_633_nm": {"ε1": -6.9, "ε2": 9.7}, "interband_ε2": {"0.5 eV": 17, "0.75 eV": 30, "1 eV": 33, "1.25 eV": 27, "1.5 eV": 21, "2 eV": 9.0, "3 eV": 7.3, "5 eV": 4.8}, "plasmonic_quality_−ε1/ε2_at_633_nm": 0.71, "colour_CIELAB": {"L*": 75, "a*": 11, "b*": 9, "C*": 14}, "sunlight_absorbed_by_an_opaque_piece_percent": 41, "daylight_through_a_10_nm_film_percent": 49, "width_of_hyperbolic_range_eV": 0.0, "absorption_of_a_small_sphere_in_water_um2_per_um3": {"400 to 700 nm": 31, "700 to 1350 nm": 5.7}, "mean_interband_ε2_from_800_to_2500_nm": 27}, "structure": {"cell": {"a": 5.693, "c": 3.777}, "sites": [["Sr", "2e", 0, 0.5, 0.5], ["Au", "1a", 0, 0, 0], ["Sn", "1c", 0.5, 0.5, 0]], "relaxed_in": "r²SCAN", "starting_structure": "a calculated one from the Alexandria database"}, "ground_state": {"method": "r²SCAN", "program": "dft", "energy_above_hull_meV_per_atom": 85, "magnetic_order": "none"}, "notes_on_the_results": {"notes": ["The free electrons' plasma energy is 3.93 eV (3.0 across c and 5.4 along c). The plasmon is given for light polarised along c, where the crystal conducts best. With the transitions between bands, the lowest plasmon lies at 2.26 eV, where that polarisation's ε₁ rises through zero and ε₂, with the free electrons' part, is 3.1. With such a loss a zero counts only if its width is under a fifth of its energy, and this one's width is 0.26 eV, which depends on the assumed damping. By axis, the lowest plasmons are: none under 8 eV (a zero at 0.46 eV is too damped) across c and 2.26 eV along c.", "Up to 8 eV, the mean ε₂ of the transitions between bands has local peaks of 35 at 0.9 eV and 7.8 at 2.8 eV. For light polarised along c, the ε₂ of the transitions between bands is already over 1 at 0.3 eV, the lowest energy that is looked at, so no onset is given. It is over 1 at the plasmon, so no clear window, in which it would stay under 1, opens there.", "At 633 nm, depending on the polarisation, it reflects 63% across c and 54% along c, a contrast of 9 points.", "Between 0.5 and 5 eV, a small sphere of it in water absorbs with its most prominent peak at 4.36 eV, where its cross-section for each volume is 76 μm² per μm³ and ε is −1.1 + 4.8i for the polarisation that absorbs most. The sphere's plasmon needs ε₁ near −3.5 and a small ε₂.", "From 0.47 eV to 1.23 eV, ε₁ is negative for one polarisation and positive for another, and that is the widest of several such stretches. But to count as hyperbolic it has to be larger in size than ε₂ in both, and no such range is 0.05 eV wide. Within that stretch it comes nearest at 0.67 eV, where ε is 21 + 24i across c and −44 + 42i along c."]}, "run_times": {"this_property": ["r²SCAN single point with independent-particle optics (4 atoms, 504 k-points, 252-point k-mesh for the optics, 72 bands, k·p interpolation between the k-points): 48 s on 4 vCPUs (Intel Xeon)."]}}